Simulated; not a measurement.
{"material": "monolayer SnS on Re(0001)", "family": "contacts to monolayer semiconductors", "design": {"channel": "SnS", "contact": "Re", "face": null}, "system": "monolayer SnS on Re(0001)", "channel": "SnS", "contact": "Re", "contact_structure": "hcp", "contact_face": "(0001)", "method": "One unstrained sheet on a slab of the contact, relaxed in r²SCAN+rVV10 by our DFT code, with 0.1 eV of Gaussian smearing, from a structure that the learned potential PET-MAD had chosen and relaxed. The free sheet's HSE06 band edges, with spin–orbit shifts from r²SCAN in VASP, are placed by the electrostatic potential at the sheet's innermost atoms. The values are the cells' weighted mean.", "check_against_measurements": {"summary": "Against published spectra of 18 monolayers on clean conductors (such as those of Bruix et al.), hole barriers were 0.20 eV off (root mean square, and 0.64 at worst), and the change from one channel to another 0.13 eV off, while three monolayer transistors' electron barriers (Xing et al. and Liu et al.) were 0.16 to 0.63 eV under the calculated ones. The change from one contact to another is much less sure: in those spectra it was 0.23 eV off, no better than predicting no change (0.20), and in devices, mostly of thicker flakes that were calculated as one sheet, it was 0.34 eV off against 0.42, a gain that rests on one laboratory's series, with only 5 of 14 large calculated changes measured at half their size or more. One more measured contact gave no result, as its relaxation didn't settle. A later comparison, with one spectrum each of MoSSe, WSSe, PtTe₂, phosphorene, arsenene and PbI₂ (such as that of Sakano et al.), was worse: their hole barriers were 0.38 eV off (0.73 for phosphorene), and a change of channel 0.41 eV, against 0.73 for predicting none. Beyond those, only the dichalcogenides of Mo and W, PtSe₂, InSe and GaSe were compared. The other properties, the metallic compounds and most of the other contacts weren't.", "properties": {"electron barrier": {"bar": "missed, with an error of 0.23 eV in a change of contact in spectra, against 0.20 for predicting no change, though it met the bar in devices and, over all the spectra, for a change of channel", "least_change_taken_as_resolved": "0.45 eV"}, "hole barrier": {"bar": "missed, with an error of 0.23 eV in a change of contact in spectra, against 0.20 for predicting no change, though it met the bar in devices and, over all the spectra, for a change of channel", "least_change_taken_as_resolved": "0.45 eV"}}, "failed": {"a barrier's change between two contacts, against spectra": "an error in a change of 0.23 eV, against a bar of 0.40 and 0.20 for predicting no change, though it beat that against devices"}}, "limits": "This is an ideal, clean and static contact to an undoped sheet, unlike a metal that is evaporated straight onto one. The free sheet's edges are moved rigidly, which leaves out the contact's screening of the gap and the mixing of their states. Barriers read from transistors can be far lower. Only pure Fe, Co and Ni have spin, and no charge density wave is looked for. The sheet can shift one thin slab's work function by up to about 0.3 eV.", "caution": "Some of these results are doubtful; see the notes after them.", "definitions": "The electron barrier is the sheet's conduction edge less the Fermi level, and the hole barrier the Fermi level less its valence edge. The spacing is between the two facing planes of atoms. The work of separation parts the two without letting either relax.", "free_sheet": {"structure": "puckered", "lattice_A": [3.959, 4.351], "ionisation_energy_eV": 5.134, "electron_affinity_eV": 2.996}, "values": {"electron_barrier_eV": 1.079, "hole_barrier_eV": 1.059, "work_function_of_slab_underside_eV": 5.114, "vacuum_level_change_on_adding_sheet_eV": -0.384, "rigid_work_of_separation_J_per_m2": 3.346, "spacing_between_outer_planes_A": 2.569}, "cells": [{"contact_thickness": "4 planes", "contact_strains": [0.0047, -0.0195], "area_A2": 103.35, "weight": 0.5, "values": {"electron_barrier_eV": 1.097, "hole_barrier_eV": 1.041, "work_function_of_slab_underside_eV": 5.133, "vacuum_level_change_on_adding_sheet_eV": -0.388, "rigid_work_of_separation_J_per_m2": 3.363, "spacing_between_outer_planes_A": 2.569}, "largest_force_eV_per_A": 0.036, "structure_from_learned_potential": {"cell_A": [[3.959, 8.701, 0.0], [-7.919, 8.701, 0.0], [0.0, 0.0, 27.154]], "symbols": ["Sn", "Sn", "S", "S", "Sn", "Sn", "S", "S", "Sn", "Sn", "S", "S", "Sn", "Sn", "S", "S", "Sn", "Sn", "S", "S", "Sn", "Sn", "S", "S", "Re", "Re", "Re", "Re", "Re", "Re", "Re", "Re", "Re", "Re", "Re", "Re", "Re", "Re", "Re", "Re", "Re", "Re", "Re", "Re", "Re", "Re", "Re", "Re", "Re", "Re", "Re", "Re", "Re", "Re", "Re", "Re", "Re", "Re", "Re", "Re", "Re", "Re", "Re", "Re", "Re", "Re", "Re", "Re", "Re", "Re", "Re", "Re", "Re", "Re", "Re", "Re", "Re", "Re", "Re", "Re", "Re", "Re", "Re", "Re", "Re", "Re", "Re", "Re"], "positions_A": [[-6.638, 15.551, 16.269], [-5.229, 18.824, 18.569], [-7.062, 17.025, 18.313], [-3.483, 18.848, 15.324], [-5.834, 20.426, 16.045], [-4.793, 22.614, 19.666], [-6.837, 21.065, 19.603], [-4.636, 22.703, 17.018], [-6.721, 24.097, 16.236], [-5.245, 27.376, 18.563], [-6.904, 25.432, 18.287], [-4.008, 26.921, 15.336], [-2.089, 11.684, 16.111], [-0.973, 13.969, 19.687], [-2.87, 12.247, 19.917], [-1.069, 13.959, 17.03], [-2.935, 15.514, 16.156], [-1.251, 18.975, 18.42], [-3.065, 17.144, 18.083], [-0.669, 17.713, 15.359], [-1.119, 20.882, 16.053], [-0.919, 22.509, 20.154], [-2.81, 20.806, 19.764], [-0.84, 23.0, 17.562], [-0.063, -0.028, 13.601], [1.968, 4.379, 13.615], [-0.296, 2.777, 13.588], [1.742, 7.05, 13.638], [-0.476, 5.432, 13.544], [-2.734, 3.838, 13.625], [1.48, 9.774, 13.555], [-0.779, 8.113, 13.625], [-2.944, 6.514, 13.608], [-1.02, 10.922, 13.682], [-3.175, 9.269, 13.55], [-5.425, 7.582, 13.618], [-1.219, 13.61, 13.546], [-3.465, 12.018, 13.636], [-5.696, 10.364, 13.689], [-3.692, 14.72, 13.637], [2.392, 8.52, 11.435], [0.412, 4.169, 11.435], [-1.815, 2.538, 11.435], [0.165, 6.888, 11.435], [-2.062, 5.257, 11.435], [-0.33, 12.327, 11.435], [-0.082, 9.608, 11.435], [-2.31, 7.976, 11.435], [-4.537, 6.345, 11.435], [-2.557, 10.695, 11.435], [-4.784, 9.064, 11.435], [-3.052, 16.134, 11.435], [-2.804, 13.414, 11.435], [-5.032, 11.783, 11.435], [0.66, 1.45, 11.435], [2.64, 5.801, 11.435], [0.0, 0.0, 9.142], [1.98, 4.351, 9.142], [-0.248, 2.719, 9.142], [1.732, 7.07, 9.142], [-0.495, 5.438, 9.142], [-2.722, 3.807, 9.142], [1.485, 9.789, 9.142], [-0.742, 8.157, 9.142], [-2.97, 6.526, 9.142], [-0.99, 10.877, 9.142], [-3.217, 9.245, 9.142], [-5.444, 7.614, 9.142], [-1.237, 13.596, 9.142], [-3.464, 11.964, 9.142], [-5.692, 10.333, 9.142], [-3.712, 14.683, 9.142], [2.392, 8.52, 7.0], [0.412, 4.169, 7.0], [-1.815, 2.538, 7.0], [0.165, 6.888, 7.0], [-2.062, 5.257, 7.0], [-0.33, 12.327, 7.0], [-0.082, 9.608, 7.0], [-2.31, 7.976, 7.0], [-4.537, 6.345, 7.0], [-2.557, 10.695, 7.0], [-4.784, 9.064, 7.0], [-3.052, 16.134, 7.0], [-2.804, 13.414, 7.0], [-5.032, 11.783, 7.0], [0.66, 1.45, 7.0], [2.64, 5.801, 7.0]]}, "structure_after_dft": {"cell_A": [[3.959, 8.701, 0.0], [-7.919, 8.701, 0.0], [0.0, 0.0, 27.154]], "symbols": ["Sn", "Sn", "S", "S", "Sn", "Sn", "S", "S", "Sn", "Sn", "S", "S", "Sn", "Sn", "S", "S", "Sn", "Sn", "S", "S", "Sn", "Sn", "S", "S", "Re", "Re", "Re", "Re", "Re", "Re", "Re", "Re", "Re", "Re", "Re", "Re", "Re", "Re", "Re", "Re", "Re", "Re", "Re", "Re", "Re", "Re", "Re", "Re", "Re", "Re", "Re", "Re", "Re", "Re", "Re", "Re", "Re", "Re", "Re", "Re", "Re", "Re", "Re", "Re", "Re", "Re", "Re", "Re", "Re", "Re", "Re", "Re", "Re", "Re", "Re", "Re", "Re", "Re", "Re", "Re", "Re", "Re", "Re", "Re", "Re", "Re", "Re", "Re"], "positions_A": [[-6.474, 15.633, 16.25], [-5.051, 18.902, 18.603], [-6.844, 17.068, 18.307], [-3.52, 18.868, 15.383], [-5.755, 20.477, 16.066], [-4.655, 22.743, 19.705], [-6.649, 21.136, 19.637], [-4.464, 22.705, 17.048], [-6.528, 24.11, 16.216], [-5.069, 27.455, 18.562], [-6.704, 25.506, 18.239], [-4.031, 26.934, 15.339], [-1.997, 11.756, 16.108], [-0.762, 14.062, 19.775], [-2.692, 12.366, 19.887], [-0.841, 14.024, 17.097], [-2.548, 15.731, 16.203], [-1.05, 19.159, 18.546], [-2.837, 17.258, 18.188], [-0.597, 17.801, 15.384], [-1.066, 20.915, 16.067], [-0.648, 22.732, 20.063], [-2.561, 21.022, 19.749], [-0.519, 23.145, 17.374], [-0.043, -0.012, 13.582], [1.978, 4.369, 13.592], [-0.266, 2.749, 13.538], [1.738, 7.062, 13.588], [-0.477, 5.415, 13.546], [-2.73, 3.829, 13.595], [1.504, 9.778, 13.574], [-0.768, 8.128, 13.586], [-2.94, 6.528, 13.561], [-1.009, 10.916, 13.618], [-3.194, 9.257, 13.511], [-5.445, 7.575, 13.646], [-1.215, 13.608, 13.557], [-3.45, 12.004, 13.604], [-5.693, 10.37, 13.682], [-3.714, 14.698, 13.546], [2.392, 8.52, 11.467], [0.412, 4.169, 11.467], [-1.815, 2.538, 11.467], [0.165, 6.888, 11.467], [-2.062, 5.257, 11.467], [-0.33, 12.327, 11.467], [-0.082, 9.608, 11.467], [-2.31, 7.976, 11.467], [-4.537, 6.345, 11.467], [-2.557, 10.695, 11.467], [-4.784, 9.064, 11.467], [-3.052, 16.134, 11.467], [-2.804, 13.414, 11.467], [-5.032, 11.783, 11.467], [0.66, 1.45, 11.467], [2.64, 5.801, 11.467], [0.0, 0.0, 9.131], [1.98, 4.351, 9.131], [-0.248, 2.719, 9.131], [1.732, 7.07, 9.131], [-0.495, 5.438, 9.131], [-2.722, 3.807, 9.131], [1.485, 9.789, 9.131], [-0.742, 8.157, 9.131], [-2.97, 6.526, 9.131], [-0.99, 10.877, 9.131], [-3.217, 9.245, 9.131], [-5.444, 7.614, 9.131], [-1.237, 13.596, 9.131], [-3.464, 11.964, 9.131], [-5.692, 10.333, 9.131], [-3.712, 14.683, 9.131], [2.392, 8.52, 7.038], [0.412, 4.169, 7.038], [-1.815, 2.538, 7.038], [0.165, 6.888, 7.038], [-2.062, 5.257, 7.038], [-0.33, 12.327, 7.038], [-0.082, 9.608, 7.038], [-2.31, 7.976, 7.038], [-4.537, 6.345, 7.038], [-2.557, 10.695, 7.038], [-4.784, 9.064, 7.038], [-3.052, 16.134, 7.038], [-2.804, 13.414, 7.038], [-5.032, 11.783, 7.038], [0.66, 1.45, 7.038], [2.64, 5.801, 7.038]]}}, {"contact_thickness": "5 planes", "contact_strains": [0.0047, -0.0195], "area_A2": 103.35, "weight": 0.5, "values": {"electron_barrier_eV": 1.06, "hole_barrier_eV": 1.078, "work_function_of_slab_underside_eV": 5.095, "vacuum_level_change_on_adding_sheet_eV": -0.38, "rigid_work_of_separation_J_per_m2": 3.33, "spacing_between_outer_planes_A": 2.568}, "largest_force_eV_per_A": 0.037, "structure_from_learned_potential": {"cell_A": [[3.959, 8.701, 0.0], [-7.919, 8.701, 0.0], [0.0, 0.0, 29.405]], "symbols": ["Sn", "Sn", "S", "S", "Sn", "Sn", "S", "S", "Sn", "Sn", "S", "S", "Sn", "Sn", "S", "S", "Sn", "Sn", "S", "S", "Sn", "Sn", "S", "S", "Re", "Re", "Re", "Re", "Re", "Re", "Re", "Re", "Re", "Re", "Re", "Re", "Re", "Re", "Re", "Re", "Re", "Re", "Re", "Re", "Re", "Re", "Re", "Re", "Re", "Re", "Re", "Re", "Re", "Re", "Re", "Re", "Re", "Re", "Re", "Re", "Re", "Re", "Re", "Re", "Re", "Re", "Re", "Re", "Re", "Re", "Re", "Re", "Re", "Re", "Re", "Re", "Re", "Re", "Re", "Re", "Re", "Re", "Re", "Re", "Re", "Re", "Re", "Re", "Re", "Re", "Re", "Re", "Re", "Re", "Re", "Re", "Re", "Re", "Re", "Re", "Re", "Re", "Re", "Re"], "positions_A": [[-6.643, 15.552, 18.52], [-5.231, 18.825, 20.82], [-7.066, 17.028, 20.562], [-3.482, 18.849, 17.57], [-5.835, 20.43, 18.297], [-4.799, 22.617, 21.918], [-6.843, 21.07, 21.855], [-4.641, 22.703, 19.27], [-6.727, 24.095, 18.49], [-5.25, 27.377, 20.82], [-6.91, 25.434, 20.537], [-4.008, 26.922, 17.583], [-2.089, 11.684, 18.367], [-0.979, 13.971, 21.942], [-2.875, 12.245, 22.169], [-1.07, 13.96, 19.284], [-2.939, 15.512, 18.41], [-1.254, 18.975, 20.678], [-3.071, 17.147, 20.333], [-0.669, 17.712, 17.605], [-1.123, 20.876, 18.307], [-0.924, 22.507, 22.405], [-2.816, 20.806, 22.017], [-0.845, 22.996, 19.812], [-0.066, -0.031, 15.849], [1.969, 4.378, 15.865], [-0.298, 2.78, 15.836], [1.741, 7.048, 15.887], [-0.475, 5.432, 15.792], [-2.735, 3.838, 15.874], [1.481, 9.774, 15.804], [-0.781, 8.111, 15.873], [-2.944, 6.513, 15.858], [-1.022, 10.924, 15.933], [-3.173, 9.27, 15.797], [-5.426, 7.58, 15.864], [-1.218, 13.61, 15.792], [-3.464, 12.021, 15.889], [-5.695, 10.365, 15.935], [-3.692, 14.72, 15.888], [2.392, 8.52, 13.678], [0.412, 4.169, 13.678], [-1.815, 2.538, 13.678], [0.165, 6.888, 13.678], [-2.062, 5.257, 13.678], [-0.33, 12.327, 13.678], [-0.082, 9.608, 13.678], [-2.31, 7.976, 13.678], [-4.537, 6.345, 13.678], [-2.557, 10.695, 13.678], [-4.784, 9.064, 13.678], [-3.052, 16.134, 13.678], [-2.804, 13.414, 13.678], [-5.032, 11.783, 13.678], [0.66, 1.45, 13.678], [2.64, 5.801, 13.678], [0.0, 0.0, 11.42], [1.98, 4.351, 11.42], [-0.248, 2.719, 11.42], [1.732, 7.07, 11.42], [-0.495, 5.438, 11.42], [-2.722, 3.807, 11.42], [1.485, 9.789, 11.42], [-0.742, 8.157, 11.42], [-2.97, 6.526, 11.42], [-0.99, 10.877, 11.42], [-3.217, 9.245, 11.42], [-5.444, 7.614, 11.42], [-1.237, 13.596, 11.42], [-3.464, 11.964, 11.42], [-5.692, 10.333, 11.42], [-3.712, 14.683, 11.42], [2.392, 8.52, 9.141], [0.412, 4.169, 9.141], [-1.815, 2.538, 9.141], [0.165, 6.888, 9.141], [-2.062, 5.257, 9.141], [-0.33, 12.327, 9.141], [-0.082, 9.608, 9.141], [-2.31, 7.976, 9.141], [-4.537, 6.345, 9.141], [-2.557, 10.695, 9.141], [-4.784, 9.064, 9.141], [-3.052, 16.134, 9.141], [-2.804, 13.414, 9.141], [-5.032, 11.783, 9.141], [0.66, 1.45, 9.141], [2.64, 5.801, 9.141], [0.0, 0.0, 7.0], [1.98, 4.351, 7.0], [-0.248, 2.719, 7.0], [1.732, 7.07, 7.0], [-0.495, 5.438, 7.0], [-2.722, 3.807, 7.0], [1.485, 9.789, 7.0], [-0.742, 8.157, 7.0], [-2.97, 6.526, 7.0], [-0.99, 10.877, 7.0], [-3.217, 9.245, 7.0], [-5.444, 7.614, 7.0], [-1.237, 13.596, 7.0], [-3.464, 11.964, 7.0], [-5.692, 10.333, 7.0], [-3.712, 14.683, 7.0]]}, "structure_after_dft": {"cell_A": [[3.959, 8.701, 0.0], [-7.919, 8.701, 0.0], [0.0, 0.0, 29.405]], "symbols": ["Sn", "Sn", "S", "S", "Sn", "Sn", "S", "S", "Sn", "Sn", "S", "S", "Sn", "Sn", "S", "S", "Sn", "Sn", "S", "S", "Sn", "Sn", "S", "S", "Re", "Re", "Re", "Re", "Re", "Re", "Re", "Re", "Re", "Re", "Re", "Re", "Re", "Re", "Re", "Re", "Re", "Re", "Re", "Re", "Re", "Re", "Re", "Re", "Re", "Re", "Re", "Re", "Re", "Re", "Re", "Re", "Re", "Re", "Re", "Re", "Re", "Re", "Re", "Re", "Re", "Re", "Re", "Re", "Re", "Re", "Re", "Re", "Re", "Re", "Re", "Re", "Re", "Re", "Re", "Re", "Re", "Re", "Re", "Re", "Re", "Re", "Re", "Re", "Re", "Re", "Re", "Re", "Re", "Re", "Re", "Re", "Re", "Re", "Re", "Re", "Re", "Re", "Re", "Re"], "positions_A": [[-6.551, 15.568, 18.533], [-5.154, 18.826, 20.854], [-6.97, 17.019, 20.575], [-3.5, 18.874, 17.593], [-5.832, 20.414, 18.331], [-4.779, 22.656, 21.951], [-6.792, 21.082, 21.827], [-4.543, 22.659, 19.293], [-6.642, 24.018, 18.492], [-5.202, 27.354, 20.845], [-6.82, 25.382, 20.526], [-4.031, 26.924, 17.593], [-2.068, 11.679, 18.382], [-0.919, 13.994, 22.001], [-2.828, 12.28, 22.147], [-0.99, 13.961, 19.315], [-2.754, 15.61, 18.394], [-1.179, 19.071, 20.776], [-2.98, 17.194, 20.352], [-0.631, 17.754, 17.628], [-1.11, 20.884, 18.343], [-0.825, 22.597, 22.4], [-2.724, 20.88, 22.014], [-0.689, 23.06, 19.755], [-0.061, -0.029, 15.85], [1.984, 4.366, 15.85], [-0.284, 2.767, 15.796], [1.732, 7.052, 15.859], [-0.478, 5.416, 15.804], [-2.73, 3.83, 15.871], [1.487, 9.768, 15.816], [-0.773, 8.119, 15.844], [-2.934, 6.522, 15.83], [-1.013, 10.922, 15.892], [-3.18, 9.26, 15.784], [-5.428, 7.591, 15.858], [-1.222, 13.614, 15.802], [-3.454, 12.019, 15.869], [-5.692, 10.359, 15.933], [-3.71, 14.712, 15.85], [2.392, 8.52, 13.68], [0.412, 4.169, 13.68], [-1.815, 2.538, 13.68], [0.165, 6.888, 13.68], [-2.062, 5.257, 13.68], [-0.33, 12.327, 13.68], [-0.082, 9.608, 13.68], [-2.31, 7.976, 13.68], [-4.537, 6.345, 13.68], [-2.557, 10.695, 13.68], [-4.784, 9.064, 13.68], [-3.052, 16.134, 13.68], [-2.804, 13.414, 13.68], [-5.032, 11.783, 13.68], [0.66, 1.45, 13.68], [2.64, 5.801, 13.68], [0.0, 0.0, 11.423], [1.98, 4.351, 11.423], [-0.248, 2.719, 11.423], [1.732, 7.07, 11.423], [-0.495, 5.438, 11.423], [-2.722, 3.807, 11.423], [1.485, 9.789, 11.423], [-0.742, 8.157, 11.423], [-2.97, 6.526, 11.423], [-0.99, 10.877, 11.423], [-3.217, 9.245, 11.423], [-5.444, 7.614, 11.423], [-1.237, 13.596, 11.423], [-3.464, 11.964, 11.423], [-5.692, 10.333, 11.423], [-3.712, 14.683, 11.423], [2.392, 8.52, 9.147], [0.412, 4.169, 9.147], [-1.815, 2.538, 9.147], [0.165, 6.888, 9.147], [-2.062, 5.257, 9.147], [-0.33, 12.327, 9.147], [-0.082, 9.608, 9.147], [-2.31, 7.976, 9.147], [-4.537, 6.345, 9.147], [-2.557, 10.695, 9.147], [-4.784, 9.064, 9.147], [-3.052, 16.134, 9.147], [-2.804, 13.414, 9.147], [-5.032, 11.783, 9.147], [0.66, 1.45, 9.147], [2.64, 5.801, 9.147], [0.0, 0.0, 7.021], [1.98, 4.351, 7.021], [-0.248, 2.719, 7.021], [1.732, 7.07, 7.021], [-0.495, 5.438, 7.021], [-2.722, 3.807, 7.021], [1.485, 9.789, 7.021], [-0.742, 8.157, 7.021], [-2.97, 6.526, 7.021], [-0.99, 10.877, 7.021], [-3.217, 9.245, 7.021], [-5.444, 7.614, 7.021], [-1.237, 13.596, 7.021], [-3.464, 11.964, 7.021], [-5.692, 10.333, 7.021], [-3.712, 14.683, 7.021]]}}], "notes_on_the_results": {"notes": ["a bond in the sheet has changed by over 10%, so the barriers only say where the free sheet's edges would lie"]}, "run_times": ["starting structure from the learned potential PET-MAD, 2 runs (88 to 104 atoms): 127 to 134 s each on 16 vCPUs (AMD EPYC).", "r²SCAN+rVV10 relaxation in our DFT code (88 atoms): 1,278 s on 16 vCPUs (Intel Xeon).", "r²SCAN+rVV10 single point in our DFT code, 2 runs (88 to 104 atoms): 164 to 198 s each on 60 vCPUs (AMD EPYC).", "r²SCAN+rVV10 single points on the whole and its two parts in our DFT code (88 atoms): 382 s on 16 vCPUs (AMD EPYC).", "r²SCAN+rVV10 relaxation in our DFT code (104 atoms): 316 s on 60 vCPUs (AMD EPYC).", "r²SCAN+rVV10 single points on the whole and its two parts in our DFT code (104 atoms): 251 s on 60 vCPUs (AMD EPYC)."]}